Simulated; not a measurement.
{"material": "amorphous Al₀.₆Hf₀.₄O₁.₇ on 4H-SiC", "family": "amorphous insulators on GaN and silicon carbide", "design": {"channel": "4H-SiC", "host": "Al", "guest": "Hf", "share": 0.4, "nitrogen": 0}, "what": "one periodic stack of amorphous Al₀.₆Hf₀.₄O₁.₇ and 4H-SiC(0001), with two interfaces", "formula": "Al24Hf16C120H24O80Si120", "method": "Quenched from the melt with the learned potential PET-MAD, and partly relaxed in r²SCAN with the channel's inner planes held. The barriers use this stack's line-up, HSE06 edges for the channel, and dielectric-dependent PBE0 edges for the vibrating glass. The channel is two mirrored halves, whose backs are capped with hydrogen and face each other across a gap.", "check_against_measurements": {"summary": "Barriers for holes were compared with 18 photoemission values from three groups, mostly of simple oxides on GaN. A change of insulator within one group's values was 0.63 eV off, against 1.03 eV for predicting no change, but among the metal oxides alone it was hardly better than predicting no change. Barriers for electrons failed the same check (1.6 eV off, no better than no change), and oxynitrides, the interface's own dipole and the other properties are unchecked.", "properties": {"barrier for holes": {"bar": "missed, with an error in a change of 0.63 eV, where 0.5 was allowed and predicting no change gives 1.03", "least_change_taken_as_resolved": "0.65 eV"}}, "failed": {"barrier for electrons": "an error in a change of 1.63 eV, against a bar of 0.50 and 1.60 for predicting no change"}}, "known_limit": "Against 12 measured cases on GaN and SiC, ten of this method's conduction edges were within about 0.8 eV, as often high as low. MgO's was about 3 eV too low, and that of an oxide of Al and Ti 1.5 eV too high. So a change in the barrier for electrons between insulators was no better than predicting none.", "caveats": ["By our own rule, a cell is partly crystallised if its cations' strongest Bragg peak is over half a perfect crystal's. Glassy ones have 0.15 to 0.4 of it, and some lie between.", "The hybrid's gaps of these glasses can miss those of real films by about 2 eV either way. Silica's is 9.9 eV against a measured 8.9 (Afanas'ev and Stesmans, 2000), and MgO's barriers on GaN are 2.3 eV for holes and 0.1 for electrons, against a measured 1.2 and 2.8 (Supardan and colleagues, 2019)."], "against_photoemission": "This very pair wasn't compared. In the check's Al₂Hf₂O₇ on 4H-SiC, the insulator's conduction edge over the channel's valence edge is 0.24 eV below one group's measured value, and the barrier for holes is 1.01 eV above one group's measured value. This design may miss by another amount.", "quench_ps": 13.8, "partly_crystallised": false, "strongest_bragg_peak_of_the_cations": 0.295, "barriers_ev": {"electrons": 0.817, "holes": 2.854}, "r2scan_gap_at_one_k_point_ev": 2.787, "largest_force_left_ev_angstrom": 0.07, "structure_from_learned_potential": {"lattice_angstrom": [[9.228, 5.328, 0.0], [-9.228, 5.328, 0.0], [0.0, 0.0, 44.885]], "sites_fractional": [["Si", 0.9994, 0.5067, 0.6136], ["Si", 0.1694, 0.84, 0.611], ["Si", 0.0009, 0.0037, 0.6093], ["Si", 0.1605, 0.3324, 0.61], ["Si", 0.3383, 0.666, 0.6113], ["Si", 0.3288, 0.1686, 0.6105], ["Si", 0.5003, 0.5015, 0.612], ["Si", 0.6703, 0.837, 0.6094], ["Si", 0.497, 0.0004, 0.6111], ["Si", 0.6658, 0.338, 0.6111], ["Si", 0.8381, 0.6722, 0.6116], ["Si", 0.8295, 0.1681, 0.6096], ["C", 0.1702, 0.6702, 0.5988], ["C", 0.3334, 0.0029, 0.5964], ["C", 0.164, 0.1688, 0.5955], ["C", 0.3326, 0.4991, 0.597], ["C", 0.5015, 0.8346, 0.597], ["C", 0.498, 0.3354, 0.5973], ["C", 0.6688, 0.6683, 0.5971], ["C", 0.8342, 0.0029, 0.5959], ["C", 0.6629, 0.1682, 0.5969], ["C", 0.835, 0.5048, 0.5975], ["C", 0.0024, 0.8365, 0.5963], ["C", 0.996, 0.3383, 0.5972], ["Si", 0.1672, 0.667, 0.5554], ["Si", 0.3333, 0.0004, 0.5545], ["Si", 0.1662, 0.167, 0.5541], ["Si", 0.3334, 0.4997, 0.5548], ["Si", 0.5, 0.8333, 0.5546], ["Si", 0.4995, 0.3338, 0.555], ["Si", 0.6671, 0.6664, 0.5548], ["Si", 0.8335, 0.0004, 0.554], ["Si", 0.6655, 0.1669, 0.5547], ["Si", 0.8339, 0.5009, 0.5551], ["Si", 0.0005, 0.8336, 0.5544], ["Si", 0.999, 0.3348, 0.5549], ["C", 0.1667, 0.5, 0.5405], ["C", 0.3333, 0.8333, 0.5405], ["C", 0.1667, 1.0, 0.5405], ["C", 0.3333, 0.3333, 0.5405], ["C", 0.5, 0.6667, 0.5405], ["C", 0.5, 0.1667, 0.5405], ["C", 0.6667, 0.5, 0.5405], ["C", 0.8333, 0.8333, 0.5405], ["C", 0.6667, 1.0, 0.5405], ["C", 0.8333, 0.3333, 0.5405], ["C", 0.0, 0.6667, 0.5405], ["C", 0.0, 0.1667, 0.5405], ["Si", 0.1667, 0.5, 0.4984], ["Si", 0.3333, 0.8333, 0.4984], ["Si", 0.1667, 1.0, 0.4984], ["Si", 0.3333, 0.3333, 0.4984], ["Si", 0.5, 0.6667, 0.4984], ["Si", 0.5, 0.1667, 0.4984], ["Si", 0.6667, 0.5, 0.4984], ["Si", 0.8333, 0.8333, 0.4984], ["Si", 0.6667, 1.0, 0.4984], ["Si", 0.8333, 0.3333, 0.4984], ["Si", 0.0, 0.6667, 0.4984], ["Si", 0.0, 0.1667, 0.4984], ["C", 0.1667, 0.6667, 0.4843], ["C", 0.3333, 0.0, 0.4843], ["C", 0.1667, 0.1667, 0.4843], ["C", 0.3333, 0.5, 0.4843], ["C", 0.5, 0.8333, 0.4843], ["C", 0.5, 0.3333, 0.4843], ["C", 0.6667, 0.6667, 0.4843], ["C", 0.8333, 0.0, 0.4843], ["C", 0.6667, 0.1667, 0.4843], ["C", 0.8333, 0.5, 0.4843], ["C", 0.0, 0.8333, 0.4843], ["C", 0.0, 0.3333, 0.4843], ["Si", 0.1667, 0.6667, 0.4422], ["Si", 0.3333, 0.0, 0.4422], ["Si", 0.1667, 0.1667, 0.4422], ["Si", 0.3333, 0.5, 0.4422], ["Si", 0.5, 0.8333, 0.4422], ["Si", 0.5, 0.3333, 0.4422], ["Si", 0.6667, 0.6667, 0.4422], ["Si", 0.8333, 0.0, 0.4422], ["Si", 0.6667, 0.1667, 0.4422], ["Si", 0.8333, 0.5, 0.4422], ["Si", 0.0, 0.8333, 0.4422], ["Si", 0.0, 0.3333, 0.4422], ["C", 1.0, 0.5, 0.4284], ["C", 0.1667, 0.8333, 0.4284], ["C", 0.0, 0.0, 0.4284], ["C", 0.1667, 0.3333, 0.4284], ["C", 0.3333, 0.6667, 0.4284], ["C", 0.3333, 0.1667, 0.4284], ["C", 0.5, 0.5, 0.4284], ["C", 0.6667, 0.8333, 0.4284], ["C", 0.5, 1.0, 0.4284], ["C", 0.6667, 0.3333, 0.4284], ["C", 0.8333, 0.6667, 0.4284], ["C", 0.8333, 0.1667, 0.4284], ["Si", 1.0, 0.5, 0.3862], ["Si", 0.1667, 0.8333, 0.3862], ["Si", 0.0, 0.0, 0.3862], ["Si", 0.1667, 0.3333, 0.3862], ["Si", 0.3333, 0.6667, 0.3862], ["Si", 0.3333, 0.1667, 0.3862], ["Si", 0.5, 0.5, 0.3862], ["Si", 0.6667, 0.8333, 0.3862], ["Si", 0.5, 1.0, 0.3862], ["Si", 0.6667, 0.3333, 0.3862], ["Si", 0.8333, 0.6667, 0.3862], ["Si", 0.8333, 0.1667, 0.3862], ["C", 0.1667, 0.6667, 0.3721], ["C", 0.3333, 0.0, 0.3721], ["C", 0.1667, 0.1667, 0.3721], ["C", 0.3333, 0.5, 0.3721], ["C", 0.5, 0.8333, 0.3721], ["C", 0.5, 0.3333, 0.3721], ["C", 0.6667, 0.6667, 0.3721], ["C", 0.8333, 0.0, 0.3721], ["C", 0.6667, 0.1667, 0.3721], ["C", 0.8333, 0.5, 0.3721], ["C", 0.0, 0.8333, 0.3721], ["C", 0.0, 0.3333, 0.3721], ["H", 0.1667, 0.6667, 0.3483], ["H", 0.3333, 0.0, 0.3483], ["H", 0.1667, 0.1667, 0.3483], ["H", 0.3333, 0.5, 0.3483], ["H", 0.5, 0.8333, 0.3483], ["H", 0.5, 0.3333, 0.3483], ["H", 0.6667, 0.6667, 0.3483], ["H", 0.8333, 0.0, 0.3483], ["H", 0.6667, 0.1667, 0.3483], ["H", 0.8333, 0.5, 0.3483], ["H", 0.0, 0.8333, 0.3483], ["H", 0.0, 0.3333, 0.3483], ["Si", 0.9979, 0.5001, 0.9993], ["Si", 0.1682, 0.8342, 0.0004], ["Si", 0.9972, 0.0016, 0.9994], ["Si", 0.1647, 0.3308, 0.0013], ["Si", 0.33, 0.6637, 1.0], ["Si", 0.3267, 0.1652, 0.0], ["Si", 0.4967, 0.5004, 0.0014], ["Si", 0.6652, 0.8316, 0.9986], ["Si", 0.5004, 0.0043, 0.9986], ["Si", 0.6637, 0.3376, 0.0005], ["Si", 0.834, 0.6713, 0.9992], ["Si", 0.8312, 0.1661, 0.9991], ["C", 0.1653, 0.6657, 0.0142], ["C", 0.3338, 0.0017, 0.0137], ["C", 0.162, 0.1644, 0.015], ["C", 0.3313, 0.4999, 0.0148], ["C", 0.4984, 0.834, 0.0121], ["C", 0.4958, 0.333, 0.0141], ["C", 0.6649, 0.6666, 0.014], ["C", 0.8301, 0.9994, 0.0132], ["C", 0.6672, 0.1704, 0.0134], ["C", 0.8326, 0.5028, 0.0133], ["C", 0.001, 0.8365, 0.0133], ["C", 0.9972, 0.3326, 0.0132], ["Si", 0.1664, 0.6663, 0.0561], ["Si", 0.3336, 0.0003, 0.0558], ["Si", 0.1656, 0.1657, 0.0564], ["Si", 0.3331, 0.5002, 0.0565], ["Si", 0.4997, 0.8335, 0.0553], ["Si", 0.4992, 0.3331, 0.0562], ["Si", 0.6665, 0.6669, 0.056], ["Si", 0.8328, 0.9999, 0.0557], ["Si", 0.6669, 0.1673, 0.0558], ["Si", 0.8334, 0.5007, 0.0557], ["Si", 0.0003, 0.8341, 0.0557], ["Si", 0.9991, 0.333, 0.0558], ["C", 0.1667, 0.5, 0.07], ["C", 0.3333, 0.8333, 0.07], ["C", 0.1667, 1.0, 0.07], ["C", 0.3333, 0.3333, 0.07], ["C", 0.5, 0.6667, 0.07], ["C", 0.5, 0.1667, 0.07], ["C", 0.6667, 0.5, 0.07], ["C", 0.8333, 0.8333, 0.07], ["C", 0.6667, 1.0, 0.07], ["C", 0.8333, 0.3333, 0.07], ["C", 0.0, 0.6667, 0.07], ["C", 0.0, 0.1667, 0.07], ["Si", 0.1667, 0.5, 0.1122], ["Si", 0.3333, 0.8333, 0.1122], ["Si", 0.1667, 1.0, 0.1122], ["Si", 0.3333, 0.3333, 0.1122], ["Si", 0.5, 0.6667, 0.1122], ["Si", 0.5, 0.1667, 0.1122], ["Si", 0.6667, 0.5, 0.1122], ["Si", 0.8333, 0.8333, 0.1122], ["Si", 0.6667, 1.0, 0.1122], ["Si", 0.8333, 0.3333, 0.1122], ["Si", 0.0, 0.6667, 0.1122], ["Si", 0.0, 0.1667, 0.1122], ["C", 0.1667, 0.6667, 0.1262], ["C", 0.3333, 0.0, 0.1262], ["C", 0.1667, 0.1667, 0.1262], ["C", 0.3333, 0.5, 0.1262], ["C", 0.5, 0.8333, 0.1262], ["C", 0.5, 0.3333, 0.1262], ["C", 0.6667, 0.6667, 0.1262], ["C", 0.8333, 0.0, 0.1262], ["C", 0.6667, 0.1667, 0.1262], ["C", 0.8333, 0.5, 0.1262], ["C", 0.0, 0.8333, 0.1262], ["C", 0.0, 0.3333, 0.1262], ["Si", 0.1667, 0.6667, 0.1683], ["Si", 0.3333, 0.0, 0.1683], ["Si", 0.1667, 0.1667, 0.1683], ["Si", 0.3333, 0.5, 0.1683], ["Si", 0.5, 0.8333, 0.1683], ["Si", 0.5, 0.3333, 0.1683], ["Si", 0.6667, 0.6667, 0.1683], ["Si", 0.8333, 0.0, 0.1683], ["Si", 0.6667, 0.1667, 0.1683], ["Si", 0.8333, 0.5, 0.1683], ["Si", 0.0, 0.8333, 0.1683], ["Si", 0.0, 0.3333, 0.1683], ["C", 1.0, 0.5, 0.1822], ["C", 0.1667, 0.8333, 0.1822], ["C", 0.0, 0.0, 0.1822], ["C", 0.1667, 0.3333, 0.1822], ["C", 0.3333, 0.6667, 0.1822], ["C", 0.3333, 0.1667, 0.1822], ["C", 0.5, 0.5, 0.1822], ["C", 0.6667, 0.8333, 0.1822], ["C", 0.5, 1.0, 0.1822], ["C", 0.6667, 0.3333, 0.1822], ["C", 0.8333, 0.6667, 0.1822], ["C", 0.8333, 0.1667, 0.1822], ["Si", 1.0, 0.5, 0.2244], ["Si", 0.1667, 0.8333, 0.2244], ["Si", 0.0, 0.0, 0.2244], ["Si", 0.1667, 0.3333, 0.2244], ["Si", 0.3333, 0.6667, 0.2244], ["Si", 0.3333, 0.1667, 0.2244], ["Si", 0.5, 0.5, 0.2244], ["Si", 0.6667, 0.8333, 0.2244], ["Si", 0.5, 1.0, 0.2244], ["Si", 0.6667, 0.3333, 0.2244], ["Si", 0.8333, 0.6667, 0.2244], ["Si", 0.8333, 0.1667, 0.2244], ["C", 0.1667, 0.6667, 0.2384], ["C", 0.3333, 0.0, 0.2384], ["C", 0.1667, 0.1667, 0.2384], ["C", 0.3333, 0.5, 0.2384], ["C", 0.5, 0.8333, 0.2384], ["C", 0.5, 0.3333, 0.2384], ["C", 0.6667, 0.6667, 0.2384], ["C", 0.8333, 0.0, 0.2384], ["C", 0.6667, 0.1667, 0.2384], ["C", 0.8333, 0.5, 0.2384], ["C", 0.0, 0.8333, 0.2384], ["C", 0.0, 0.3333, 0.2384], ["H", 0.1667, 0.6667, 0.2623], ["H", 0.3333, 0.0, 0.2623], ["H", 0.1667, 0.1667, 0.2623], ["H", 0.3333, 0.5, 0.2623], ["H", 0.5, 0.8333, 0.2623], ["H", 0.5, 0.3333, 0.2623], ["H", 0.6667, 0.6667, 0.2623], ["H", 0.8333, 0.0, 0.2623], ["H", 0.6667, 0.1667, 0.2623], ["H", 0.8333, 0.5, 0.2623], ["H", 0.0, 0.8333, 0.2623], ["H", 0.0, 0.3333, 0.2623], ["O", 0.8126, 0.15, 0.6455], ["O", 0.0065, 0.8205, 0.8429], ["O", 0.4564, 0.691, 0.7011], ["Al", 0.4721, 0.1305, 0.7103], ["O", 0.2216, 0.5099, 0.9144], ["O", 0.1763, 0.3276, 0.9652], ["Hf", 0.7473, 0.1107, 0.6861], ["Al", 0.358, 0.2042, 0.8958], ["O", 0.8366, 0.9792, 0.6992], ["Al", 0.1669, 0.0245, 0.6691], ["Hf", 0.8058, 0.5602, 0.7495], ["O", 0.8345, 0.6872, 0.9635], ["Al", 0.7341, 0.7291, 0.9384], ["Al", 0.5512, 0.677, 0.668], ["O", 0.677, 0.8274, 0.9622], ["O", 0.7973, 0.5248, 0.7016], ["O", 0.6787, 0.1993, 0.8497], ["Al", 0.3124, 0.4723, 0.9449], ["Hf", 0.2739, 0.1354, 0.7676], ["Hf", 0.9778, 0.9034, 0.7878], ["O", 0.5091, 0.5181, 0.6484], ["O", 0.1071, 0.6498, 0.7936], ["O", 0.3001, 0.0152, 0.6941], ["Al", 0.1614, 0.13, 0.9396], ["O", 0.6683, 0.9569, 0.8475], ["Al", 0.864, 0.0466, 0.9341], ["O", 0.502, 0.22, 0.9186], ["O", 0.3301, 0.3244, 0.7454], ["O", 0.6816, 0.8353, 0.6468], ["O", 0.1773, 0.8255, 0.9642], ["O", 0.0708, 0.0759, 0.7536], ["Hf", 0.1501, 0.6699, 0.938], ["O", 0.1627, 0.9087, 0.7683], ["Al", 0.9861, 0.9864, 0.7203], ["O", 0.2598, 0.5205, 0.8579], ["O", 0.9973, 0.9954, 0.6463], ["O", 0.6707, 0.5535, 0.9191], ["O", 0.5042, 0.9637, 0.7039], ["O", 0.7169, 0.0564, 0.9103], ["O", 0.7967, 0.5245, 0.8618], ["O", 0.4134, 0.3247, 0.7987], ["O", 0.4833, 0.9838, 0.6473], ["O", 0.4737, 0.308, 0.6982], ["O", 0.6504, 0.3422, 0.9637], ["O", 0.2159, 0.7164, 0.6895], ["Hf", 0.2444, 0.6169, 0.8185], ["Hf", 0.6367, 0.8654, 0.7976], ["Al", 0.8216, 0.549, 0.9025], ["O", 0.6986, 0.711, 0.6919], ["O", 0.9712, 0.2221, 0.8598], ["O", 0.0085, 0.8711, 0.6921], ["Hf", 0.9489, 0.6124, 0.8268], ["O", 0.8751, 0.6763, 0.7901], ["Al", 0.2818, 0.5984, 0.6838], ["O", 0.7171, 0.37, 0.7685], ["O", 0.5164, 0.0251, 0.9627], ["O", 0.2354, 0.2212, 0.8673], ["O", 0.4547, 0.1321, 0.7494], ["O", 0.9958, 0.0174, 0.962], ["O", 0.9232, 0.4004, 0.8209], ["O", 0.1437, 0.1544, 0.6957], ["Al", 0.4627, 0.8194, 0.7282], ["Al", 0.6771, 0.3379, 0.8695], ["O", 0.1403, 0.3238, 0.6453], ["O", 0.3106, 0.1669, 0.9642], ["Hf", 0.1399, 0.847, 0.8778], ["O", 0.3315, 0.0067, 0.8573], ["O", 0.1346, 0.6786, 0.8509], ["O", 0.8512, 0.9861, 0.8022], ["O", 0.4509, 0.1188, 0.8065], ["Al", 0.3419, 0.8965, 0.6739], ["O", 0.8682, 0.8265, 0.7451], ["Hf", 0.8435, 0.1951, 0.8272], ["O", 0.8593, 0.6975, 0.6484], ["Hf", 0.3368, 0.19, 0.8334], ["O", 0.0031, 0.5324, 0.6502], ["O", 0.3464, 0.3432, 0.9194], ["O", 0.7699, 0.3617, 0.9049], ["Hf", 0.4475, 0.4959, 0.7765], ["O", 0.0022, 0.507, 0.9629], ["O", 0.1745, 0.8568, 0.6485], ["Al", 0.3192, 0.3179, 0.7068], ["O", 0.4836, 0.496, 0.9637], ["O", 0.0393, 0.1745, 0.9175], ["O", 0.2768, 0.5032, 0.7889], ["O", 0.4964, 0.295, 0.8654], ["O", 0.67, 0.351, 0.6466], ["Hf", 0.5004, 0.0077, 0.8365], ["O", 0.1609, 0.0827, 0.8077], ["Al", 0.5309, 0.3844, 0.9389], ["Hf", 0.6562, 0.1772, 0.9348], ["O", 0.999, 0.6865, 0.9092], ["O", 0.3149, 0.6369, 0.963], ["O", 0.8227, 0.1574, 0.9617], ["O", 0.9339, 0.2654, 0.6986], ["O", 0.6601, 0.0857, 0.7949], ["Al", 0.8452, 0.8484, 0.6689], ["O", 0.4265, 0.8144, 0.8162], ["O", 0.5818, 0.6656, 0.8023], ["O", 0.3219, 0.764, 0.7513], ["O", 0.3647, 0.6638, 0.6482], ["O", 0.8006, 0.8747, 0.9113], ["Al", 0.1575, 0.7451, 0.759], ["O", 0.0144, 0.6536, 0.7327], ["O", 0.2713, 0.7758, 0.9005], ["O", 0.2407, 0.4274, 0.6966], ["O", 0.3033, 0.1571, 0.6459], ["O", 0.5118, 0.7436, 0.8906], ["O", 0.6197, 0.576, 0.7459], ["Al", 0.59, 0.1924, 0.7776], ["Hf", 0.1404, 0.3216, 0.8842], ["Al", 0.6921, 0.7523, 0.7295], ["O", 0.6577, 0.2298, 0.6999], ["Al", 0.3288, 0.6536, 0.8875], ["O", 0.2005, 0.0348, 0.9085], ["Hf", 0.9954, 0.6635, 0.683], ["Al", 0.6737, 0.9008, 0.887], ["O", 0.6119, 0.8396, 0.7504], ["Al", 0.0808, 0.2756, 0.681], ["Al", 0.6508, 0.3792, 0.6832]]}, "structure_after_r2scan": {"lattice_angstrom": [[9.228, 5.328, 0.0], [-9.228, 5.328, 0.0], [0.0, 0.0, 44.885]], "sites_fractional": [["Si", 0.9997, 0.5032, 0.6128], ["Si", 0.1701, 0.8368, 0.6105], ["Si", 0.002, 0.0011, 0.6095], ["Si", 0.1615, 0.3306, 0.6102], ["Si", 0.3387, 0.664, 0.6109], ["Si", 0.3298, 0.166, 0.6106], ["Si", 0.5007, 0.4991, 0.6116], ["Si", 0.671, 0.8348, 0.6095], ["Si", 0.4978, 0.9981, 0.611], ["Si", 0.6664, 0.3353, 0.6108], ["Si", 0.8386, 0.6694, 0.6112], ["Si", 0.8304, 0.1655, 0.6097], ["C", 0.1705, 0.6678, 0.5985], ["C", 0.3341, 0.0008, 0.5963], ["C", 0.165, 0.1672, 0.5958], ["C", 0.3327, 0.4969, 0.5969], ["C", 0.5025, 0.8328, 0.5969], ["C", 0.4986, 0.333, 0.5973], ["C", 0.6693, 0.6666, 0.5971], ["C", 0.8351, 0.0008, 0.5962], ["C", 0.6641, 0.1662, 0.597], ["C", 0.8351, 0.5022, 0.5972], ["C", 0.0031, 0.8344, 0.5963], ["C", 0.9969, 0.3355, 0.5972], ["Si", 0.1673, 0.6666, 0.5552], ["Si", 0.3335, 0.0002, 0.5545], ["Si", 0.1663, 0.1667, 0.5543], ["Si", 0.3332, 0.4991, 0.5548], ["Si", 0.5004, 0.8331, 0.5546], ["Si", 0.4994, 0.3333, 0.555], ["Si", 0.6672, 0.6662, 0.5548], ["Si", 0.8337, 0.0, 0.5542], ["Si", 0.6657, 0.1665, 0.5548], ["Si", 0.8339, 0.5005, 0.5549], ["Si", 0.0007, 0.8334, 0.5544], ["Si", 0.999, 0.3342, 0.5549], ["C", 0.1667, 0.5, 0.5405], ["C", 0.3333, 0.8333, 0.5405], ["C", 0.1667, 1.0, 0.5405], ["C", 0.3333, 0.3333, 0.5405], ["C", 0.5, 0.6667, 0.5405], ["C", 0.5, 0.1667, 0.5405], ["C", 0.6667, 0.5, 0.5405], ["C", 0.8333, 0.8333, 0.5405], ["C", 0.6667, 1.0, 0.5405], ["C", 0.8333, 0.3333, 0.5405], ["C", 0.0, 0.6667, 0.5405], ["C", 0.0, 0.1667, 0.5405], ["Si", 0.1667, 0.5, 0.4984], ["Si", 0.3333, 0.8333, 0.4984], ["Si", 0.1667, 1.0, 0.4984], ["Si", 0.3333, 0.3333, 0.4984], ["Si", 0.5, 0.6667, 0.4984], ["Si", 0.5, 0.1667, 0.4984], ["Si", 0.6667, 0.5, 0.4984], ["Si", 0.8333, 0.8333, 0.4984], ["Si", 0.6667, 1.0, 0.4984], ["Si", 0.8333, 0.3333, 0.4984], ["Si", 0.0, 0.6667, 0.4984], ["Si", 0.0, 0.1667, 0.4984], ["C", 0.1667, 0.6667, 0.4843], ["C", 0.3333, 0.0, 0.4843], ["C", 0.1667, 0.1667, 0.4843], ["C", 0.3333, 0.5, 0.4843], ["C", 0.5, 0.8333, 0.4843], ["C", 0.5, 0.3333, 0.4843], ["C", 0.6667, 0.6667, 0.4843], ["C", 0.8333, 0.0, 0.4843], ["C", 0.6667, 0.1667, 0.4843], ["C", 0.8333, 0.5, 0.4843], ["C", 0.0, 0.8333, 0.4843], ["C", 0.0, 0.3333, 0.4843], ["Si", 0.1667, 0.6667, 0.4422], ["Si", 0.3333, 0.0, 0.4422], ["Si", 0.1667, 0.1667, 0.4422], ["Si", 0.3333, 0.5, 0.4422], ["Si", 0.5, 0.8333, 0.4422], ["Si", 0.5, 0.3333, 0.4422], ["Si", 0.6667, 0.6667, 0.4422], ["Si", 0.8333, 0.0, 0.4422], ["Si", 0.6667, 0.1667, 0.4422], ["Si", 0.8333, 0.5, 0.4422], ["Si", 0.0, 0.8333, 0.4422], ["Si", 0.0, 0.3333, 0.4422], ["C", 1.0, 0.5, 0.4284], ["C", 0.1667, 0.8333, 0.4284], ["C", 0.0, 0.0, 0.4284], ["C", 0.1667, 0.3333, 0.4284], ["C", 0.3333, 0.6667, 0.4284], ["C", 0.3333, 0.1667, 0.4284], ["C", 0.5, 0.5, 0.4284], ["C", 0.6667, 0.8333, 0.4284], ["C", 0.5, 1.0, 0.4284], ["C", 0.6667, 0.3333, 0.4284], ["C", 0.8333, 0.6667, 0.4284], ["C", 0.8333, 0.1667, 0.4284], ["Si", 1.0, 0.5, 0.3862], ["Si", 0.1667, 0.8333, 0.3862], ["Si", 0.0, 0.0, 0.3862], ["Si", 0.1667, 0.3333, 0.3862], ["Si", 0.3333, 0.6667, 0.3862], ["Si", 0.3333, 0.1667, 0.3862], ["Si", 0.5, 0.5, 0.3862], ["Si", 0.6667, 0.8333, 0.3862], ["Si", 0.5, 1.0, 0.3862], ["Si", 0.6667, 0.3333, 0.3862], ["Si", 0.8333, 0.6667, 0.3862], ["Si", 0.8333, 0.1667, 0.3862], ["C", 0.1667, 0.6667, 0.3721], ["C", 0.3333, 0.0, 0.3721], ["C", 0.1667, 0.1667, 0.3721], ["C", 0.3333, 0.5, 0.3721], ["C", 0.5, 0.8333, 0.3721], ["C", 0.5, 0.3333, 0.3721], ["C", 0.6667, 0.6667, 0.3721], ["C", 0.8333, 0.0, 0.3721], ["C", 0.6667, 0.1667, 0.3721], ["C", 0.8333, 0.5, 0.3721], ["C", 0.0, 0.8333, 0.3721], ["C", 0.0, 0.3333, 0.3721], ["H", 0.1667, 0.6667, 0.3483], ["H", 0.3333, 0.0, 0.3483], ["H", 0.1667, 0.1667, 0.3483], ["H", 0.3333, 0.5, 0.3483], ["H", 0.5, 0.8333, 0.3483], ["H", 0.5, 0.3333, 0.3483], ["H", 0.6667, 0.6667, 0.3483], ["H", 0.8333, 0.0, 0.3483], ["H", 0.6667, 0.1667, 0.3483], ["H", 0.8333, 0.5, 0.3483], ["H", 0.0, 0.8333, 0.3483], ["H", 0.0, 0.3333, 0.3483], ["Si", 0.9984, 0.4989, 0.9992], ["Si", 0.1687, 0.8322, 0.0002], ["Si", 0.9978, 0.9993, 1.0], ["Si", 0.1654, 0.3305, 0.0012], ["Si", 0.3313, 0.6625, 1.0], ["Si", 0.3259, 0.1627, 0.9998], ["Si", 0.4979, 0.4988, 0.0014], ["Si", 0.6668, 0.8305, 0.9985], ["Si", 0.5008, 0.0021, 0.9987], ["Si", 0.6647, 0.3358, 0.0005], ["Si", 0.8346, 0.6691, 0.9995], ["Si", 0.8329, 0.165, 0.9994], ["C", 0.1661, 0.6645, 0.0141], ["C", 0.334, 1.0, 0.0135], ["C", 0.1625, 0.1636, 0.0149], ["C", 0.3327, 0.499, 0.0148], ["C", 0.4996, 0.8326, 0.012], ["C", 0.4959, 0.3309, 0.0138], ["C", 0.6656, 0.6652, 0.0139], ["C", 0.831, 0.9981, 0.0134], ["C", 0.6678, 0.1687, 0.0133], ["C", 0.8331, 0.5011, 0.0134], ["C", 0.0018, 0.8345, 0.0134], ["C", 0.9981, 0.332, 0.0133], ["Si", 0.1665, 0.6661, 0.056], ["Si", 0.3335, 1.0, 0.0557], ["Si", 0.1656, 0.1656, 0.0564], ["Si", 0.3333, 0.5, 0.0565], ["Si", 0.4999, 0.8331, 0.0553], ["Si", 0.499, 0.3326, 0.0561], ["Si", 0.6664, 0.6665, 0.056], ["Si", 0.8329, 0.9996, 0.0558], ["Si", 0.6671, 0.1671, 0.0557], ["Si", 0.8335, 0.5003, 0.0558], ["Si", 0.0006, 0.8338, 0.0558], ["Si", 0.9992, 0.333, 0.0558], ["C", 0.1667, 0.5, 0.07], ["C", 0.3333, 0.8333, 0.07], ["C", 0.1667, 1.0, 0.07], ["C", 0.3333, 0.3333, 0.07], ["C", 0.5, 0.6667, 0.07], ["C", 0.5, 0.1667, 0.07], ["C", 0.6667, 0.5, 0.07], ["C", 0.8333, 0.8333, 0.07], ["C", 0.6667, 1.0, 0.07], ["C", 0.8333, 0.3333, 0.07], ["C", 0.0, 0.6667, 0.07], ["C", 0.0, 0.1667, 0.07], ["Si", 0.1667, 0.5, 0.1122], ["Si", 0.3333, 0.8333, 0.1122], ["Si", 0.1667, 1.0, 0.1122], ["Si", 0.3333, 0.3333, 0.1122], ["Si", 0.5, 0.6667, 0.1122], ["Si", 0.5, 0.1667, 0.1122], ["Si", 0.6667, 0.5, 0.1122], ["Si", 0.8333, 0.8333, 0.1122], ["Si", 0.6667, 1.0, 0.1122], ["Si", 0.8333, 0.3333, 0.1122], ["Si", 0.0, 0.6667, 0.1122], ["Si", 0.0, 0.1667, 0.1122], ["C", 0.1667, 0.6667, 0.1262], ["C", 0.3333, 0.0, 0.1262], ["C", 0.1667, 0.1667, 0.1262], ["C", 0.3333, 0.5, 0.1262], ["C", 0.5, 0.8333, 0.1262], ["C", 0.5, 0.3333, 0.1262], ["C", 0.6667, 0.6667, 0.1262], ["C", 0.8333, 0.0, 0.1262], ["C", 0.6667, 0.1667, 0.1262], ["C", 0.8333, 0.5, 0.1262], ["C", 0.0, 0.8333, 0.1262], ["C", 0.0, 0.3333, 0.1262], ["Si", 0.1667, 0.6667, 0.1683], ["Si", 0.3333, 0.0, 0.1683], ["Si", 0.1667, 0.1667, 0.1683], ["Si", 0.3333, 0.5, 0.1683], ["Si", 0.5, 0.8333, 0.1683], ["Si", 0.5, 0.3333, 0.1683], ["Si", 0.6667, 0.6667, 0.1683], ["Si", 0.8333, 0.0, 0.1683], ["Si", 0.6667, 0.1667, 0.1683], ["Si", 0.8333, 0.5, 0.1683], ["Si", 0.0, 0.8333, 0.1683], ["Si", 0.0, 0.3333, 0.1683], ["C", 1.0, 0.5, 0.1822], ["C", 0.1667, 0.8333, 0.1822], ["C", 0.0, 0.0, 0.1822], ["C", 0.1667, 0.3333, 0.1822], ["C", 0.3333, 0.6667, 0.1822], ["C", 0.3333, 0.1667, 0.1822], ["C", 0.5, 0.5, 0.1822], ["C", 0.6667, 0.8333, 0.1822], ["C", 0.5, 1.0, 0.1822], ["C", 0.6667, 0.3333, 0.1822], ["C", 0.8333, 0.6667, 0.1822], ["C", 0.8333, 0.1667, 0.1822], ["Si", 1.0, 0.5, 0.2244], ["Si", 0.1667, 0.8333, 0.2244], ["Si", 0.0, 0.0, 0.2244], ["Si", 0.1667, 0.3333, 0.2244], ["Si", 0.3333, 0.6667, 0.2244], ["Si", 0.3333, 0.1667, 0.2244], ["Si", 0.5, 0.5, 0.2244], ["Si", 0.6667, 0.8333, 0.2244], ["Si", 0.5, 1.0, 0.2244], ["Si", 0.6667, 0.3333, 0.2244], ["Si", 0.8333, 0.6667, 0.2244], ["Si", 0.8333, 0.1667, 0.2244], ["C", 0.1667, 0.6667, 0.2384], ["C", 0.3333, 0.0, 0.2384], ["C", 0.1667, 0.1667, 0.2384], ["C", 0.3333, 0.5, 0.2384], ["C", 0.5, 0.8333, 0.2384], ["C", 0.5, 0.3333, 0.2384], ["C", 0.6667, 0.6667, 0.2384], ["C", 0.8333, 0.0, 0.2384], ["C", 0.6667, 0.1667, 0.2384], ["C", 0.8333, 0.5, 0.2384], ["C", 0.0, 0.8333, 0.2384], ["C", 0.0, 0.3333, 0.2384], ["H", 0.1667, 0.6667, 0.2623], ["H", 0.3333, 0.0, 0.2623], ["H", 0.1667, 0.1667, 0.2623], ["H", 0.3333, 0.5, 0.2623], ["H", 0.5, 0.8333, 0.2623], ["H", 0.5, 0.3333, 0.2623], ["H", 0.6667, 0.6667, 0.2623], ["H", 0.8333, 0.0, 0.2623], ["H", 0.6667, 0.1667, 0.2623], ["H", 0.8333, 0.5, 0.2623], ["H", 0.0, 0.8333, 0.2623], ["H", 0.0, 0.3333, 0.2623], ["O", 0.8162, 0.1462, 0.6457], ["O", 0.0161, 0.8103, 0.8384], ["O", 0.4583, 0.6799, 0.7004], ["Al", 0.4778, 0.1176, 0.7098], ["O", 0.2263, 0.5042, 0.9145], ["O", 0.1769, 0.3305, 0.9653], ["Hf", 0.7533, 0.1002, 0.6861], ["Al", 0.3648, 0.1993, 0.896], ["O", 0.8431, 0.9696, 0.6999], ["Al", 0.1713, 0.0163, 0.669], ["Hf", 0.8115, 0.5452, 0.7485], ["O", 0.8356, 0.6822, 0.9637], ["Al", 0.7381, 0.7249, 0.9385], ["Al", 0.5571, 0.6714, 0.6681], ["O", 0.6831, 0.8273, 0.962], ["O", 0.8016, 0.5147, 0.7011], ["O", 0.6863, 0.1852, 0.8503], ["Al", 0.3156, 0.4682, 0.9452], ["Hf", 0.2804, 0.1186, 0.7678], ["Hf", 0.9883, 0.8845, 0.7905], ["O", 0.509, 0.5137, 0.6481], ["O", 0.1133, 0.6288, 0.7932], ["O", 0.3045, 0.0042, 0.694], ["Al", 0.1563, 0.1026, 0.9389], ["O", 0.6819, 0.9494, 0.8479], ["Al", 0.8655, 0.0397, 0.9351], ["O", 0.5056, 0.215, 0.9195], ["O", 0.3355, 0.3098, 0.7456], ["O", 0.6849, 0.8312, 0.6472], ["O", 0.1776, 0.8225, 0.9638], ["O", 0.0802, 0.0595, 0.754], ["Hf", 0.1538, 0.6667, 0.9381], ["O", 0.1695, 0.8908, 0.7697], ["Al", 0.99, 0.9716, 0.7212], ["O", 0.2679, 0.5122, 0.8582], ["O", 0.0003, 0.9905, 0.6467], ["O", 0.6763, 0.5503, 0.9186], ["O", 0.5093, 0.9524, 0.704], ["O", 0.7208, 0.05, 0.9107], ["O", 0.8022, 0.5129, 0.8611], ["O", 0.4261, 0.3153, 0.799], ["O", 0.484, 0.9795, 0.6472], ["O", 0.4782, 0.296, 0.6984], ["O", 0.6537, 0.3394, 0.9636], ["O", 0.218, 0.7055, 0.6894], ["Hf", 0.255, 0.6047, 0.8182], ["Hf", 0.6449, 0.8508, 0.7968], ["Al", 0.8249, 0.5426, 0.9017], ["O", 0.7034, 0.7027, 0.6919], ["O", 0.9836, 0.2179, 0.8602], ["O", 0.0134, 0.8617, 0.6922], ["Hf", 0.9516, 0.5891, 0.8253], ["O", 0.88, 0.6559, 0.7896], ["Al", 0.2838, 0.5866, 0.6828], ["O", 0.7237, 0.3552, 0.7677], ["O", 0.5174, 0.0201, 0.9626], ["O", 0.2454, 0.2151, 0.8669], ["O", 0.4615, 0.1171, 0.7492], ["O", 0.9944, 0.0077, 0.9624], ["O", 0.9226, 0.3803, 0.8204], ["O", 0.1494, 0.1454, 0.6959], ["Al", 0.4679, 0.8067, 0.7278], ["Al", 0.6862, 0.326, 0.8694], ["O", 0.1429, 0.3241, 0.6458], ["O", 0.3058, 0.1595, 0.9639], ["Hf", 0.1452, 0.833, 0.8754], ["O", 0.3373, 0.9913, 0.8558], ["O", 0.1361, 0.6629, 0.8502], ["O", 0.8589, 0.9707, 0.8025], ["O", 0.4605, 0.1082, 0.8061], ["Al", 0.3433, 0.8845, 0.6732], ["O", 0.8739, 0.8114, 0.7457], ["Hf", 0.8507, 0.1753, 0.8278], ["O", 0.8615, 0.6925, 0.6481], ["Hf", 0.348, 0.1815, 0.8333], ["O", 0.0028, 0.5249, 0.6496], ["O", 0.3554, 0.3438, 0.9183], ["O", 0.7753, 0.3557, 0.9051], ["Hf", 0.4539, 0.4805, 0.7759], ["O", 0.0038, 0.5059, 0.9626], ["O", 0.1756, 0.8495, 0.6484], ["Al", 0.3243, 0.3072, 0.7069], ["O", 0.4866, 0.4929, 0.9634], ["O", 0.0445, 0.1623, 0.9178], ["O", 0.284, 0.4859, 0.7898], ["O", 0.5051, 0.2816, 0.8657], ["O", 0.671, 0.3461, 0.6463], ["Hf", 0.5099, 0.9965, 0.8357], ["O", 0.1726, 0.0721, 0.808], ["Al", 0.5366, 0.3828, 0.9385], ["Hf", 0.6594, 0.1716, 0.9356], ["O", 0.0027, 0.681, 0.9079], ["O", 0.3175, 0.6362, 0.9629], ["O", 0.8264, 0.1552, 0.962], ["O", 0.9385, 0.2537, 0.6992], ["O", 0.6653, 0.0699, 0.795], ["Al", 0.8502, 0.842, 0.6689], ["O", 0.437, 0.8006, 0.8167], ["O", 0.5913, 0.6525, 0.8015], ["O", 0.3297, 0.7493, 0.7519], ["O", 0.3651, 0.6618, 0.6478], ["O", 0.807, 0.8693, 0.9113], ["Al", 0.1632, 0.7279, 0.7589], ["O", 0.0202, 0.6401, 0.7328], ["O", 0.2739, 0.7667, 0.8997], ["O", 0.2464, 0.4178, 0.6971], ["O", 0.305, 0.1512, 0.646], ["O", 0.5175, 0.7403, 0.8905], ["O", 0.625, 0.5618, 0.7454], ["Al", 0.598, 0.1781, 0.7771], ["Hf", 0.1513, 0.3139, 0.8853], ["Al", 0.6998, 0.7396, 0.7297], ["O", 0.663, 0.2193, 0.6992], ["Al", 0.3344, 0.6456, 0.8876], ["O", 0.2071, 0.0252, 0.9076], ["Hf", 0.9991, 0.6552, 0.682], ["Al", 0.6815, 0.8958, 0.8873], ["O", 0.6176, 0.8261, 0.75], ["Al", 0.0861, 0.2661, 0.6812], ["Al", 0.6545, 0.3684, 0.683]]}, "definitions": "The barrier for holes is the channel's valence edge less the insulator's, and that for electrons is the insulator's conduction edge less the channel's. By our own rule, the glass's valence edge passes over one filled level for every 20 anions, which in oxides usually puts it 0.2 to 0.7 eV under the highest, and with nitrogen can put it further. Its conduction edge passes over up to as many empty levels that are spread over fewer than ten atoms.", "run_times": ["r²SCAN and HSE06 on the channel's crystal (8 atoms): 8 s on 16 vCPUs (Intel Xeon).", "melt, quench and vibrations of the glass with PET-MAD, 6 runs (108 atoms): 1,012 to 2,528 s each on 4 vCPUs (AMD EPYC, Intel Xeon).", "r²SCAN relaxation of the glass in the DFT code, 6 runs (108 atoms): 90 to 277 s each on 16 vCPUs (AMD EPYC, Intel Xeon).", "levels of the glass in the DFT code, once with HSE06 and twice with dielectric-dependent PBE0, 6 runs (108 atoms): 257 to 540 s each on 16 vCPUs (AMD EPYC, Intel Xeon).", "melt and quench of the insulator on the channel with PET-MAD, 10 runs (288 atoms): 1,234 to 1,736 s each on 16 vCPUs (AMD EPYC).", "r²SCAN relaxation of the stack in the DFT code, 10 runs (384 atoms): 197 to 408 s each on 16 vCPUs (AMD EPYC, Intel Xeon)."]}